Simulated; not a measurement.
{"material": "Hf0.5Zr0.5O2 with Y on 6.25% of the cation sites and compensating vacancies on 1.56% of the O sites, as a (001) film at -2% biaxial strain", "series": ["Hf0.5Zr0.5O2 with 2 X on cation sites and 1 anion vacancy, in a cell of 32 formula units, as a (001) film at -2% strain: the element X changes", "Hf0.5Zr0.5O2 with 2 Y on cation sites and 1 anion vacancy, in a cell of 32 formula units, as a (001) film: the strain changes", "Fluorite oxides with 2 Y on cation sites and 1 anion vacancy, in a cell of 32 formula units, as a (001) film at -2% strain: the host changes", "Hf0.5Zr0.5O2 with 2n Y on cation sites and n anion vacancies, in a cell of 32 formula units, as a (001) film at -2% strain: the number n changes"], "method": "Plane-wave PAW DFT in our DFT code, with static nuclei, in a neutral periodic cell of 32 formula units, Hf15Zr15Y2O63. Structures were searched with the learned potential PET-MAD, which also proposed the steps, and relaxed on r²SCAN+rVV10's forces at the k-point (¼, ¼, ¼). Values in r²SCAN, PBEsol and LDA are each relaxed again in that functional, on its own lattice, and HSE06's are single points on the r²SCAN+rVV10 structures. Energies, gaps and charges are taken on four k-points that include Γ, after a search for lower electronic states, which also tries spin in the main method, and in the others if the gap is narrow. A gap is between the last filled and the first empty level there, a defect's included. The smooth cutoff is centred at 570 eV, or 510 eV in HSE06. The film is a bulk cell with no surfaces, whose plane is held at this strain from the same composition's stress-free polar phase (positive is tensile). It can stretch and shear out of that plane. The polar phase's long axis is a, its polar and spacer layers alternate along b, and its polar axis is c. Space groups are those of the pure oxides. Each phase was tested for a plateau by relaxing its atoms further, towards 0.001 eV/Å, and then its cell if they moved, and any fall of over 0.5 meV per formula unit was kept. The cations are in one fixed quasi-random arrangement. Coordinations are Hoppe's effective ones, with their weighted bond lengths. PET-MAD tried each compensating vacancy or guest anion on each site in turn, separately in each stress-free phase. The search for the tetragonal phase leans against forms in which Hf and Zr lose their eighth bond, and of two searches for a sevenfold phase, one that keeps it whole is preferred to one that half collapses. Each rival phase is clamped to the same plane, in the lowest of the orientations that fit it best. The polar phase has the film's named orientation, and is listed again in its own lowest one, which is the fair match for its rivals. Lattices are in the first one's axes. The orientations that are tried follow the pure phase's shape and symmetry, so with dopants or vacancies an untried one can lie lower. The other methods keep the main one's orientations, which needn't be their lowest, as the functionals differ in how far they favour a denser one. A phase that wasn't found may last in an orientation that fits less well. Two cells' levels are lined up by the mean electrostatic potential at their O atoms. There is no vibrational, surface or interface energy.", "known_errors": ["The checks against measurements give mean differences, for r²SCAN+rVV10 unless another method is named. Our marks were set beforehand. A value's is in brackets, and changes between compositions or stresses have to be within 50% of their size, with 80% going the right way.", "The polar phase's lattice constants, against measured ones of HfO2 with Ce, Y or Zr and of ZrO2: 0.6% off on 16 values (mark 1%). This met our marks.", "The HSE06 gap, against a film of Hf0.5Zr0.5O2: 6% too high on 1 value (mark 10%). This met our marks.", "The tetragonal phase's energy over the monoclinic's at 0 K, against the heats of that change in hot HfO2 and ZrO2: 28% too high on 2 values (mark 30%); the change is 98% off. This missed our marks.", "Whether the dopants with which one lab found a high remanent polarisation (Y, La, Sr, Ba, Nd, Sm and Er) favour polar over monoclinic HfO2, at 6.25%, more than those with a low one (Al, Ga, In, Mg, Co and Ni): 42 of 42 pairs go the right way. This met our marks. The order within either group wasn't tested.", "Which way HfO2's phases move with more Y, Sr, Ba, Mg or Ce, against experiment: 5 of 6 go the right way. This met our marks. The wrong one is Mg's.", "Other dopants weren't checked, nor the effects of vacancies or strain.", "VASP's r²SCAN+rVV10 differs by 6% on 23 energies (of 36 meV per formula unit on average).", "In undoped crystals, on 33 energies (of 47 meV per formula unit on average), the differences from the RPA are 6% for r²SCAN+rVV10, 33% for r²SCAN, 13% for PBEsol, 35% for LDA and 50% for HSE06.", "A doped cell's stress-free phases are searched twice, the second time harder. So a lower form may remain.", "Another quasi-random arrangement of the dopants changed 84 energies between phases by 24% on average, and 28 meV per formula unit at most."], "energy_over_the_polar_phase_meV_per_formula_unit": {"monoclinic (P2₁/c)": {"r²SCAN+rVV10": -12.2, "r²SCAN": -28.9, "PBEsol": -28.8, "LDA": -14.6, "HSE06": -36.9, "methods_agree_on_the_sign": "yes"}, "antipolar orthorhombic (Pbca)": {"r²SCAN+rVV10": -43.5, "r²SCAN": -38.6, "PBEsol": -39.3, "LDA": -43.0, "HSE06": -40.2, "methods_agree_on_the_sign": "yes"}, "tetragonal (P4₂/nmc)": {"r²SCAN+rVV10": 9.7, "r²SCAN": 16.4, "PBEsol": 7.7, "LDA": -11.2, "HSE06": 11.0, "methods_agree_on_the_sign": "no"}, "best-oriented polar": {"r²SCAN+rVV10": -24.6, "r²SCAN": -23.4, "PBEsol": -23.4, "LDA": -25.1, "HSE06": -27.4, "methods_agree_on_the_sign": "yes"}}, "lowest_of_these": {"r²SCAN+rVV10": "antipolar", "r²SCAN": "antipolar", "PBEsol": "antipolar", "LDA": "antipolar", "HSE06": "antipolar"}, "changes": {"from": "Hf0.5Zr0.5O2 with Y on 6.25% of the cation sites and compensating vacancies on 1.56% of the O sites, as a (001) film at 0% biaxial strain", "the monoclinic (P2₁/c) phase's energy over that of the polar phase in the film's named orientation, in meV per formula unit": {"r²SCAN+rVV10": 7.7, "r²SCAN": 6.1, "PBEsol": 8.4, "LDA": 10.2, "HSE06": 7.4, "methods_agree_on_the_sign": "yes"}, "the antipolar orthorhombic (Pbca) phase's energy over that of the polar phase in the film's named orientation, in meV per formula unit": {"r²SCAN+rVV10": -32.5, "r²SCAN": -31.2, "PBEsol": -30.9, "LDA": -32.7, "HSE06": -34.7, "methods_agree_on_the_sign": "yes"}, "the tetragonal (P4₂/nmc) phase's energy over that of the polar phase in the film's named orientation, in meV per formula unit": {"methods_agree_on_the_sign": "yes", "note": "In the other case the tetragonal cell has lost many of its eighth bonds."}, "the best-oriented polar phase's energy over that of the polar phase in the film's named orientation, in meV per formula unit": {"r²SCAN+rVV10": -24.6, "r²SCAN": -23.4, "PBEsol": -23.4, "LDA": -25.1, "HSE06": -27.4, "methods_agree_on_the_sign": "yes"}, "the polar phase's gap, in eV": {"r²SCAN+rVV10": 0.01, "r²SCAN": 0.01, "PBEsol": -0.01, "LDA": 0.0, "HSE06": 0.01, "methods_agree_on_the_sign": "too close to tell"}, "the polar phase's last filled and first empty levels, in eV": {"HSE06": [0.05, 0.06]}}, "phases": {"polar orthorhombic (Pca2₁)": {"search": "PET-MAD relaxed 17 starts, of which 17 kept this phase, and r²SCAN+rVV10 refined 1.", "r²SCAN+rVV10": {"a_b_c_A": [5.157, 4.954, 5.161], "angles_deg": [89.6, 90.0, 90.0], "volume_per_cation_site_A3": 32.96, "by_element": {"Y": {"coordination": 6.4, "bond_A": 2.24, "bader_charge_e": 2.23}, "Hf": {"coordination": 6.7, "bond_A": 2.116, "bader_charge_e": 2.72}, "Zr": {"coordination": 6.7, "bond_A": 2.127, "bader_charge_e": 2.68}, "O": {"coordination": 3.4, "bond_A": 2.124, "bader_charge_e": -1.36}}, "mean_anion_shifts_from_fluorite_A": {"tetragonal_along_a": 0.331, "polar_along_c": 0.284, "antipolar_along_c": 0.281}, "mean_stress_in_the_plane_GPa": -9.7, "rms_shift_from_the_pure_phase_A": 0.1}, "r²SCAN": {"a_b_c_A": [5.172, 4.965, 5.174], "angles_deg": [89.6, 90.0, 90.0]}, "PBEsol": {"a_b_c_A": [5.148, 4.949, 5.156], "angles_deg": [89.6, 89.9, 90.0]}, "LDA": {"a_b_c_A": [5.103, 4.912, 5.117], "angles_deg": [89.6, 90.0, 90.0]}, "gap_eV": {"r²SCAN+rVV10": 3.8, "r²SCAN": 3.88, "PBEsol": 3.39, "LDA": 3.36, "HSE06": 4.91}, "lowest_sites_found": [{"what": "anion vacancy", "bonded_sites": ["Hf", "Y", "Zr"], "nearest_dopant_A": 2.0}]}, "monoclinic (P2₁/c)": {"search": "PET-MAD relaxed 20 starts, of which 20 kept this phase, and r²SCAN+rVV10 refined 4.", "r²SCAN+rVV10": {"a_b_c_A": [5.157, 4.954, 5.384], "angles_deg": [97.9, 90.1, 90.0], "volume_per_cation_site_A3": 34.06, "by_element": {"Y": {"coordination": 6.7, "bond_A": 2.243, "bader_charge_e": 2.23}, "Hf": {"coordination": 6.5, "bond_A": 2.104, "bader_charge_e": 2.71}, "Zr": {"coordination": 6.5, "bond_A": 2.118, "bader_charge_e": 2.67}, "O": {"coordination": 3.4, "bond_A": 2.117, "bader_charge_e": -1.35}}, "mean_stress_in_the_plane_GPa": -9.9}, "r²SCAN": {"a_b_c_A": [5.172, 4.965, 5.411], "angles_deg": [98.0, 90.1, 90.0]}, "PBEsol": {"a_b_c_A": [5.148, 4.949, 5.388], "angles_deg": [98.2, 90.1, 90.0]}, "LDA": {"a_b_c_A": [5.103, 4.912, 5.339], "angles_deg": [98.2, 90.1, 90.0]}, "gap_eV": {"r²SCAN+rVV10": 4.14, "r²SCAN": 4.21, "PBEsol": 3.69, "LDA": 3.63, "HSE06": 5.27}, "last_filled_and_first_empty_levels'_shifts_from_the_polar_phase_eV": {"HSE06": [-0.1, 0.26]}, "lowest_sites_found": [{"what": "anion vacancy", "bonded_sites": ["Hf", "Hf", "Zr"], "nearest_dopant_A": 3.4}]}, "antipolar orthorhombic (Pbca)": {"search": "PET-MAD relaxed 17 starts, of which 17 kept this phase, and r²SCAN+rVV10 refined 1.", "r²SCAN+rVV10": {"a_b_c_A": [5.157, 4.954, 5.263], "angles_deg": [90.3, 90.0, 90.0], "volume_per_cation_site_A3": 33.61, "by_element": {"Y": {"coordination": 6.4, "bond_A": 2.256, "bader_charge_e": 2.23}, "Hf": {"coordination": 6.8, "bond_A": 2.133, "bader_charge_e": 2.73}, "Zr": {"coordination": 6.7, "bond_A": 2.145, "bader_charge_e": 2.68}, "O": {"coordination": 3.4, "bond_A": 2.141, "bader_charge_e": -1.36}}, "mean_stress_in_the_plane_GPa": -0.1}, "r²SCAN": {"a_b_c_A": [5.172, 4.965, 5.274], "angles_deg": [90.3, 90.0, 90.0]}, "PBEsol": {"a_b_c_A": [5.148, 4.949, 5.256], "angles_deg": [90.3, 90.0, 90.0]}, "LDA": {"a_b_c_A": [5.103, 4.912, 5.215], "angles_deg": [90.3, 90.0, 90.0]}, "gap_eV": {"r²SCAN+rVV10": 3.95, "r²SCAN": 4.05, "PBEsol": 3.55, "LDA": 3.49, "HSE06": 5.07}, "last_filled_and_first_empty_levels'_shifts_from_the_polar_phase_eV": {"HSE06": [-0.15, 0.01]}, "lowest_sites_found": [{"what": "anion vacancy", "bonded_sites": ["Hf", "Y", "Zr"], "nearest_dopant_A": 2.0}]}, "tetragonal (P4₂/nmc)": {"search": "PET-MAD relaxed 19 starts, of which 19 kept this phase, and r²SCAN+rVV10 refined 4.", "r²SCAN+rVV10": {"a_b_c_A": [5.157, 4.954, 5.13], "angles_deg": [90.4, 89.8, 90.0], "volume_per_cation_site_A3": 32.76, "by_element": {"Y": {"coordination": 7.8, "bond_A": 2.303, "bader_charge_e": 2.26}, "Hf": {"coordination": 6.6, "bond_A": 2.126, "bader_charge_e": 2.73}, "Zr": {"coordination": 7.0, "bond_A": 2.155, "bader_charge_e": 2.7}, "O": {"coordination": 3.5, "bond_A": 2.15, "bader_charge_e": -1.36}}, "mean_stress_in_the_plane_GPa": -6.8, "rms_shift_from_the_pure_phase_A": 0.14, "share_of_Hf_and_Zr_with_eight_bonds_of_those_that_vacancies_allow": 0.99}, "r²SCAN": {"a_b_c_A": [5.172, 4.965, 5.141], "angles_deg": [90.4, 89.8, 90.0]}, "PBEsol": {"a_b_c_A": [5.148, 4.949, 5.117], "angles_deg": [90.4, 89.8, 90.0]}, "LDA": {"a_b_c_A": [5.103, 4.912, 5.074], "angles_deg": [90.3, 89.9, 90.0]}, "gap_eV": {"r²SCAN+rVV10": 4.53, "r²SCAN": 4.57, "PBEsol": 4.02, "LDA": 3.99, "HSE06": 5.69}, "last_filled_and_first_empty_levels'_shifts_from_the_polar_phase_eV": {"HSE06": [-0.04, 0.74]}, "lowest_sites_found": [{"what": "anion vacancy", "bonded_sites": ["Hf", "Hf", "Zr", "Zr"], "nearest_dopant_A": 4.0}]}, "best-oriented polar": {"search": "PET-MAD relaxed 18 starts, of which 18 kept this phase, and r²SCAN+rVV10 refined 1.", "r²SCAN+rVV10": {"a_b_c_A": [5.157, 4.954, 5.285], "angles_deg": [90.1, 89.9, 90.0], "volume_per_cation_site_A3": 33.75, "by_element": {"Y": {"coordination": 6.3, "bond_A": 2.255, "bader_charge_e": 2.24}, "Hf": {"coordination": 6.7, "bond_A": 2.129, "bader_charge_e": 2.73}, "Zr": {"coordination": 6.6, "bond_A": 2.139, "bader_charge_e": 2.68}, "O": {"coordination": 3.4, "bond_A": 2.137, "bader_charge_e": -1.36}}, "mean_stress_in_the_plane_GPa": -1.2}, "r²SCAN": {"a_b_c_A": [5.172, 4.965, 5.3], "angles_deg": [90.2, 89.9, 90.0]}, "PBEsol": {"a_b_c_A": [5.148, 4.949, 5.276], "angles_deg": [90.2, 89.9, 90.0]}, "LDA": {"a_b_c_A": [5.103, 4.912, 5.232], "angles_deg": [90.2, 89.9, 90.0]}, "gap_eV": {"r²SCAN+rVV10": 3.83, "r²SCAN": 3.9, "PBEsol": 3.43, "LDA": 3.39, "HSE06": 4.94}, "last_filled_and_first_empty_levels'_shifts_from_the_polar_phase_eV": {"HSE06": [-0.07, -0.04]}}, "non-polar orthorhombic (Pbcn)": {"not_found": "It wasn't found without stress, so it wasn't tried as a film."}}, "r²SCAN+rVV10_structure_of_the_polar_phase": {"cell_A": [[10.314, 0.0, 0.0], [0.0, 9.908, 0.0], [0.007, 0.069, 10.322]], "fractional_positions": {"Y": "0.0125 0.0050 0.0041; 0.2364 0.5112 0.2591", "Hf": "0.0163 0.0110 0.4983; 0.9806 0.2400 0.7495; 0.0150 0.5115 0.5034; 0.9845 0.7403 0.2502; 0.2653 0.2407 0.5029; 0.2658 0.7438 0.5013; 0.5014 0.2362 0.2596; 0.4851 0.2403 0.7515; 0.5141 0.5109 0.9965; 0.5137 0.5130 0.4967; 0.4828 0.7428 0.2475; 0.7335 0.0098 0.7519; 0.7660 0.2415 0.9996; 0.7683 0.2414 0.5023; 0.7672 0.7376 0.9961", "Zr": "0.9826 0.2434 0.2501; 0.0155 0.5100 0.0001; 0.9817 0.7404 0.7495; 0.2360 0.0138 0.2536; 0.2314 0.0072 0.7454; 0.2601 0.2331 0.9828; 0.2330 0.5092 0.7480; 0.2650 0.7403 0.9971; 0.5159 0.0084 0.0037; 0.5164 0.0070 0.5031; 0.4840 0.7404 0.7492; 0.7405 0.0071 0.2503; 0.7313 0.5121 0.2489; 0.7317 0.5084 0.7479; 0.7665 0.7420 0.4996", "O": "0.1398 0.1540 0.1276; 0.1206 0.1534 0.3764; 0.1276 0.1491 0.6223; 0.1213 0.1502 0.8661; 0.0697 0.4068 0.1774; 0.1791 0.4124 0.4501; 0.0606 0.4147 0.6887; 0.1888 0.4145 0.9392; 0.1254 0.6572 0.1234; 0.1176 0.6511 0.3789; 0.1311 0.6479 0.6244; 0.1182 0.6430 0.8729; 0.0681 0.9164 0.2034; 0.1887 0.9195 0.4395; 0.0631 0.9120 0.6776; 0.1888 0.9073 0.9212; 0.3828 0.1400 0.1290; 0.3737 0.1100 0.3768; 0.3824 0.1073 0.6249; 0.3702 0.0987 0.8733; 0.4173 0.3543 0.4060; 0.3142 0.3357 0.6831; 0.4305 0.3406 0.9289; 0.3832 0.6070 0.1223; 0.3733 0.6173 0.3800; 0.3798 0.6027 0.6239; 0.3690 0.6038 0.8729; 0.3216 0.8509 0.1723; 0.4334 0.8454 0.4262; 0.3174 0.8388 0.6774; 0.4387 0.8378 0.9313; 0.6361 0.1466 0.1284; 0.6238 0.1457 0.3809; 0.6326 0.1482 0.6288; 0.6158 0.1469 0.8787; 0.5490 0.4112 0.1766; 0.6741 0.4061 0.4261; 0.5620 0.4095 0.6747; 0.6802 0.4100 0.9300; 0.6295 0.6477 0.1241; 0.6175 0.6484 0.3737; 0.6283 0.6455 0.6222; 0.6193 0.6467 0.8738; 0.5659 0.9168 0.1863; 0.6855 0.9121 0.4325; 0.5648 0.9131 0.6833; 0.6840 0.9132 0.9345; 0.8786 0.1127 0.1310; 0.8698 0.1054 0.3787; 0.8806 0.1026 0.6249; 0.8619 0.1100 0.8714; 0.8108 0.3442 0.1796; 0.9296 0.3435 0.4315; 0.8139 0.3390 0.6788; 0.9355 0.3367 0.9323; 0.8793 0.6043 0.1244; 0.8677 0.6040 0.3735; 0.8789 0.6036 0.6244; 0.8659 0.5966 0.8737; 0.8197 0.8410 0.1736; 0.9343 0.8397 0.4315; 0.8117 0.8388 0.6814; 0.9294 0.8279 0.9237"}}, "run_times": ["one phase's search with PET-MAD, and its r²SCAN+rVV10 relaxations in our DFT code, 5 runs (95 atoms): 742 to 1,811 s each on 4 vCPUs (AMD EPYC).", "one phase's search with PET-MAD, and its r²SCAN+rVV10 relaxations in our DFT code, 5 runs (95 atoms): 990 to 2,363 s each on 8 vCPUs (AMD EPYC).", "tighter r²SCAN+rVV10 relaxations of the phases in our DFT code, 6 runs (95 atoms): 61 to 252 s each on 8 vCPUs (AMD EPYC 9755, Intel Xeon).", "one phase's r²SCAN+rVV10 relaxations in our DFT code as a clamped film, with starts and steps from PET-MAD, 5 runs (95 atoms): 122 to 373 s each on 8 vCPUs (AMD EPYC).", "r²SCAN+rVV10 single points in our DFT code, with a search for lower electronic states and Bader charges (95 atoms): 1,649 s on 8 vCPUs (AMD EPYC).", "the phases, bands and saddle relaxed again in r²SCAN, in our DFT code, with steps from PET-MAD (95 atoms): 3,203 s on 8 vCPUs (Intel Xeon).", "tighter r²SCAN relaxations of the phases in our DFT code (95 atoms): 246 s on 8 vCPUs (AMD EPYC).", "r²SCAN single points in our DFT code, with a search for lower electronic states (95 atoms): 718 s on 8 vCPUs (AMD EPYC).", "the phases, bands and saddle relaxed again in PBEsol, in our DFT code, with steps from PET-MAD (95 atoms): 1,783 s on 8 vCPUs (Intel Xeon).", "tighter PBEsol relaxations of the phases in our DFT code (95 atoms): 699 s on 8 vCPUs (Intel Xeon).", "PBEsol single points in our DFT code, with a search for lower electronic states (95 atoms): 243 s on 8 vCPUs (Intel Xeon).", "the phases, bands and saddle relaxed again in LDA, in our DFT code, with steps from PET-MAD (95 atoms): 6,462 s on 8 vCPUs (Intel Xeon).", "tighter LDA relaxations of the phases in our DFT code (95 atoms): 456 s on 8 vCPUs (Intel Xeon).", "LDA single points in our DFT code, with a search for lower electronic states (95 atoms): 414 s on 8 vCPUs (Intel Xeon).", "HSE06 single points in our DFT code, with a search for lower electronic states (95 atoms): 6,545 s on 16 vCPUs (Intel Xeon Platinum 8488C)."]}